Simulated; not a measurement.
{"formula": "Sb2SeS2", "space_group": "R-3m", "property": "band gap", "method": {"name": "HSE06, without phonons or spin–orbit coupling, but for the values that name the coupling", "program": "dft"}, "notes": ["The change that spin–orbit coupling makes to the gap is from HSE06 made self-consistent with it.", "In our tests on 16 gaps under 4 eV, HSE06 with the coupling was 0.2 eV narrower than measured on average, and it can be 1 eV narrower in an ionic crystal."], "values": {"band_gap_eV": 0.88, "gap_type": "direct", "valence_top_at": "Γ", "conduction_bottom_at": "Γ", "least_direct_gap_eV": 0.88, "band_gap_with_spin_orbit_eV": 0.76, "least_direct_gap_with_spin_orbit_eV": 0.76}, "measured": ["Measured on Sb2S2Se (alloy, Pnma): band gap 1.42 eV (film, optical transmission)."], "structure": {"cell": {"a": 3.938, "c": 28.29}, "sites": [["Sb", "6c", 0, 0, 0.4013], ["Se", "3a", 0, 0, 0], ["S", "6c", 0, 0, 0.2158]], "relaxed_in": "r²SCAN+rVV10", "starting_structure": "a calculated one from the Open Quantum Materials Database"}, "ground_state": {"method": "r²SCAN+rVV10", "program": "dft", "energy_above_hull_meV_per_atom": 76, "band_gap_eV": 0.65, "band_gap_with_spin_orbit_eV": 0.54, "magnetic_order": "none"}, "notes_on_the_results": {"on_the_method": {"known_error": "In our tests on 27 semiconductors to which it gave under 1 eV, HSE06 missed the measured gap by 0.2 eV on average."}}, "run_times": {"this_property": ["HSE06 single point with band energies (5 atoms, 121 k-points, bands at 5 k-points): 34 s on 16 vCPUs (AMD EPYC).", "HSE06 single point (5 atoms, 49 k-points): 5 s on 16 vCPUs (AMD EPYC).", "HSE06+SOC single point (5 atoms, 49 k-points): 24 s on 16 vCPUs (AMD EPYC).", "Together these used 17 vCPU-minutes."]}}